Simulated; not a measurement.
{"formula": "Sb4O7", "space_group": "P-1", "property": "relaxed structure and formation energy", "method": {"name": "r²SCAN", "program": "our DFT code", "known_error": "On oxides and halides in our tests, it missed measured formation enthalpies by 0.07 eV per atom and volumes by 1% on average. Its competing phases and elements may have used one too. Put on one zero, their energies agreed within 0.13 meV per atom in nine of ten, but about one magnetic run in fifty ended in another state."}, "notes": ["A learned potential took the relaxation's first steps, and DFT finished it. No distortion of lower symmetry was looked for, except any that an order of spins or orbitals brings, so the crystal may be unstable against one.", "The values with spin–orbit coupling rest on a further run, with no atom moved. All the others leave it out. In our tests on six compounds, our DFT code and VASP differed by 0.01 eV per atom on average in the coupling's effect on the formation energy.", "The hull is built from a list of measured and predicted phases of these elements, in the same method. Most of those were relaxed by a learned potential and then loosely by DFT, which in a few left the potential's cell as it was.", "A label such as Sb1 counts that element's sites, in the structure's order.", "The formation energy is relative to rhombohedral Sb and O₂ molecules.", "The gap in r²SCAN is typically 20 to 30% too narrow, by our tests."], "caution": "Some of these results are doubtful; see the notes after them.", "structure": {"cell": {"a": 6.633, "b": 7.424, "c": 7.396, "alpha": 68.09, "beta": 85.11, "gamma": 75.57}, "sites": [["Sb", "1a", 0, 0, 0], ["Sb", "1b", 0, 0, 0.5], ["Sb", "2i", 0.2444, 0.5354, 0.399], ["Sb", "2i", 0.2859, 0.5561, 0.8592], ["Sb", "2i", 0.4546, 0.0291, 0.2385], ["O", "2i", 0.0992, 0.712, 0.1505], ["O", "2i", 0.1133, 0.9416, 0.764], ["O", "2i", 0.2098, 0.7478, 0.5179], ["O", "2i", 0.2075, 0.1485, 0.3697], ["O", "2i", 0.2809, 0.0475, 0.0238], ["O", "2i", 0.4812, 0.3236, 0.1151], ["O", "2i", 0.4814, 0.4138, 0.7051]], "relaxed_in": "r²SCAN", "before_relaxation": {"source": "a guess, made by putting other elements into another crystal's structure, and relaxing or resizing it with learned potentials", "space_group": "P-1", "cell": {"a": 6.564, "b": 7.392, "c": 7.395, "alpha": 71.08, "beta": 87.23, "gamma": 76.1}, "sites": [["Sb", "1a", 0, 0, 0], ["Sb", "1b", 0, 0, 0.5], ["Sb", "2i", 0.2456, 0.5369, 0.3842], ["Sb", "2i", 0.282, 0.5581, 0.8435], ["Sb", "2i", 0.4603, 0.0357, 0.2371], ["O", "2i", 0.1051, 0.718, 0.1415], ["O", "2i", 0.1105, 0.9387, 0.7657], ["O", "2i", 0.2069, 0.7391, 0.5264], ["O", "2i", 0.2163, 0.1369, 0.3863], ["O", "2i", 0.2797, 0.059, 0.0195], ["O", "2i", 0.4776, 0.3284, 0.1257], ["O", "2i", 0.4787, 0.4028, 0.6992]]}}, "values": {"formation_energy_eV_per_atom": -1.412, "energy_above_hull_meV_per_atom": 44, "cohesive_energy_eV_per_atom": 4.15, "band_gap_eV": 3.04, "gap_is_direct": false, "least_direct_gap_eV": 3.16, "density_g_per_cm3": 6.08, "volume_Å3_per_atom": 14.87, "magnetic_order": "none", "formation_energy_with_spin_orbit_eV_per_atom": -1.398, "band_gap_with_spin_orbit_eV": 3.02, "least_direct_gap_with_spin_orbit_eV": 3.14, "dimensions_of_bonding": 3, "is_polar": false, "nearest_neighbours_Å": {"Sb–O": 1.94}, "neighbours": {"Sb1 and Sb2": "6 O at 1.94 to 2.01 Å [SbO₆ octahedron, angles 83 to 97°]", "Sb3": "4 O (3 at 1.97 to 2.03 and 1 at 2.60 Å) [SbO₃ trigonal pyramid; 1 more O at 3.03 Å]", "Sb4": "6 O at 2.01 to 2.87 Å", "Sb5": "4 O (3 at 1.98 to 2.08 and 1 at 2.63 Å) [SbO₃ trigonal pyramid; 1 more O at 2.93 Å]", "O1": "3 Sb (2 at 1.97 and 1 at 2.87 Å, the nearest two 139° apart)", "O2, O5 and O7": "3 Sb (2 at 1.98 to 2.01 and 1 at 2.60 to 2.65 Å, the nearest two 126 to 136° apart)", "O3": "3 Sb (1 at 2.00, 1 at 2.03 and 1 at 2.41 Å, the nearest two 136° apart)", "O4": "2 Sb at 1.94 and 2.02 Å (121° apart)", "O6": "3 Sb (1 at 2.02, 1 at 2.08 and 1 at 2.26 Å)"}, "shortest_distances_of_other_pairs_Å": {"Sb–Sb": 3.41}, "lowest_mixture_of_other_formulas": [{"formula": "SbO2", "space_group": "C2/c", "share_of_atoms": 0.545, "formation_energy_eV_per_atom": -1.499, "structure_is_from": "the Materials Project"}, {"formula": "Sb2O3", "space_group": "Fd-3m", "share_of_atoms": 0.455, "formation_energy_eV_per_atom": -1.406, "structure_is_from": "the Materials Project"}], "energy_above_that_mixture_meV_per_atom": 44}, "notes_on_the_results": {"notes": ["Through its 4 to 6 O, each Sb shares edges with 1 to 4 Sb, and corners with 4 to 8 Sb (Sb–O–Sb 107 to 139°).", "Learned potentials relaxed some other structures of this formula and put them higher, and DFT didn't calculate them, so one may still be lower.", "No moments survive from a start with parallel spins.", "The band gap is indirect, from the zone-boundary point k = (0.5, 0, −0.5) to a point near k = (0.14, 0.48, 0). The least direct gap lies at a point near k = (0.07, 0.49, 0). Here k is in the reciprocal axes of the conventional cell."]}, "run_times": {"relaxation_and_ground_state": ["The learned potential PET-MAD, first guess at the structure, which DFT may not use (22 atoms): 12 s on 4 vCPUs (Intel Xeon).", "Our DFT code, r²SCAN single point, 2 runs (22 atoms): 12 s (36 k-points, spin-polarised) and 19 s (120 k-points) on 16 vCPUs (AMD EPYC).", "Our DFT code, r²SCAN single point (22 atoms, 3×3×3 k-mesh): 15 s on 4 vCPUs (AMD EPYC).", "Our DFT code, r²SCAN relaxation (22 atoms, 36 k-points, 9 steps): 14 s on 16 vCPUs (AMD EPYC).", "Our DFT code, r²SCAN single point with band energies, 3 runs (22 atoms, 36 k-points): from 9 s (bands at 30 k-points) to 19 s (bands at 146 k-points) on 16 vCPUs (AMD EPYC), summing to 45 s.", "Our DFT code, r²SCAN+SOC single point with band energies (22 atoms, 3×3×3 k-mesh, bands at 15 k-points): 24 s on 16 vCPUs (AMD EPYC).", "Together these used 32 vCPU-minutes."]}}